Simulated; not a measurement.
{"formula": "Ga2CrMoO6", "space_group": "C2/c", "property": "band gap and magnetic moments under pressure", "method": {"name": "r²SCAN+U (U = 1 eV on Cr and 2.7 eV on Mo), from cells of slightly less and more volume with the shape and atoms relaxed, at 0 K", "program": "dft", "known_error": "In our tests of r²SCAN on nine mostly stiff crystals without moments, the gap's dE/d ln V was on average 1.0 eV from the measured one and its dE/dP 7 meV per GPa, though a soft crystal's error per GPa can be many times that, and those tests say nothing of a magnet's slopes."}, "notes": ["The remaining notes are on the crystal's structure and ground state.", "The gap in r²SCAN+U may be too narrow, but a U on Mo or W can also open a gap in a crystal that is really a metal.", "r²SCAN+U can choose the wrong magnetic order, or give one to a crystal that really has none."], "structure": {"cell": {"a": 9.673, "b": 8.916, "c": 5.314, "beta": 100.68}, "sites": [["Ga", "8f", 0.1916, 0.0929, 0.3077], ["Cr", "4e", 0, 0.4093, 0.25], ["Mo", "4e", 0, 0.7653, 0.25], ["O", "8f", 0.1107, 0.4183, 0.6134], ["O", "8f", 0.1153, 0.2564, 0.1286], ["O", "8f", 0.1338, 0.0755, 0.6168]], "relaxed_in": "r²SCAN+U (U = 1 eV on Cr and 2.7 eV on Mo)", "starting_structure": "a calculated one from the Alexandria database"}, "values": {"gap_slope_with_pressure_meV_per_GPa": 18.3, "gap_slope_with_log_volume_eV": -3.3, "least_direct_gap_slope_with_log_volume_eV": -3.42, "log_moment_slope_with_log_volume": 0.19, "hydrostatic_bulk_modulus_GPa": 180}, "ground_state": {"method": "r²SCAN+U", "program": "dft", "energy_above_hull_meV_per_atom": 7, "band_gap_eV": 2.53, "magnetic_order": "antiferromagnetic"}, "notes_on_the_results": {"notes": ["With 2% less and more volume (steps of 0.02 in ln V), and the shape and atoms relaxed, in the same magnetic order, the pressure changes by +3.75 and −3.47 GPa, which is a bulk modulus of 180 GPa. Each 1% of volume changes a by 0.42%, b by 0.29% and c by 0.31%, and the angles too.", "The r²SCAN+U gap changes by +64 meV when squeezed and by −69 meV when stretched, so dE/d ln V is −3.30 eV and dE/dP is 18.3 meV per GPa.", "The least direct gap changes by +68 meV when squeezed and by −69 meV when stretched, so its dE/d ln V is −3.42 eV and its dE/dP is 19.0 meV per GPa.", "The integral of the spin density's size, which is 0.60 μB per atom, changes by −0.38% when squeezed and by +0.38% when stretched, so d ln m/d ln V is 0.19."]}, "run_times": {"this_property": ["r²SCAN+U relaxation in a fixed cell, 9 runs (40 atoms, 96 k-points, spin-polarised): from 1.9 min (2 steps) to 4.6 min (5 steps) on 16 vCPUs (AMD EPYC), summing to 29 min.", "r²SCAN+U single point with band energies, 3 runs (40 atoms, 96 k-points, bands at 44 k-points, spin-polarised): 59 to 79 s each on 16 vCPUs (AMD EPYC), summing to 3.4 min.", "Together these used 8.7 vCPU-hours."]}}